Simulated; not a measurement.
{"formula": "TlNp6O18", "space_group": "P1", "property": "electric field gradients and quadrupole couplings", "method": {"name": "r²SCAN+U (U = 1 eV on Np)", "program": "dft", "known_error": "In our tests on 74 crystals, none a known magnet or with a U, 83 quadrupole couplings lay typically 10% from the measured ones, but small ones can be far off, and in four salts with nearly degenerate d orbitals Fe's Mössbauer splittings were mostly 1.6 to 3 times too large."}, "notes": ["The gradients are for atoms at rest. Vzz is the tensor's principal value of largest size. A coupling is the size of eQVzz/h, for the isotope's tabulated quadrupole moment Q (Stone, IAEA, INDC(NDS)-0833, 2021). A site's number counts its element's sites in the structure's order.", "Spin–orbit coupling is left out, which can move the gradients at and beside Tl and Np. In our tests it moved some heavy elements' by next to nothing, and Bi's in Bi₂Se₃ by over half.", "We haven't compared a gradient at Tl with measurement, so the known error doesn't cover it.", "The gradients are those of the magnetic state, whose order, uneven filling of the orbitals or slight distortion can give a site a gradient or an asymmetry that the structure's symmetry forbids. Where it makes a site's atoms differ, the largest is given. An NQR line leaves out the hyperfine field of that order, which would split it.", "The remaining notes are on the crystal's structure and ground state.", "The ground state's moments on neptunium are the spins alone, without the orbital moments that spin–orbit coupling brings. The real moments on neptunium, and their order, may be quite different, or they may vanish.", "With spin–orbit coupling a gap in r²SCAN+U is usually too narrow, so it needn't be nearer the real one than the gap without.", "r²SCAN+U can choose the wrong magnetic order, or give one to a crystal that really has none."], "caution": "Some of these results are doubtful; see the notes after them.", "structure": {"cell": {"a": 8.019, "b": 8.03, "c": 8.165, "alpha": 91.87, "beta": 90.29, "gamma": 59.75}, "sites": [["Tl", "1a", 0.0092, -0.0602, 0.0298], ["Np", "1a", 0.4809, 0.0386, 0.7525], ["Np", "1a", 0.4826, 0.0381, 0.2525], ["Np", "1a", 0.4804, 0.5395, 0.2558], ["Np", "1a", 0.4805, 0.54, 0.7556], ["Np", "1a", 0.9805, 0.5403, 0.7563], ["Np", "1a", 0.9809, 0.5368, 0.2562], ["O", "1a", 0.1914, 0.6072, 0.8038], ["O", "1a", 0.1647, 0.2791, 0.7135], ["O", "1a", 0.2027, 0.6206, 0.2105], ["O", "1a", 0.2043, 0.2474, 0.2899], ["O", "1a", 0.3944, 0.8033, 0.7919], ["O", "1a", 0.3995, 0.856, 0.2204], ["O", "1a", 0.4242, 0.5836, 0.4888], ["O", "1a", 0.447, 0.1026, 0.9772], ["O", "1a", 0.5174, -0.0275, 0.5286], ["O", "1a", 0.5348, 0.4954, 0.0219], ["O", "1a", 0.5635, 0.2207, 0.2796], ["O", "1a", 0.5626, 0.2785, 0.7229], ["O", "1a", 0.7501, 0.4696, 0.2954], ["O", "1a", 0.7665, 0.8305, 0.2108], ["O", "1a", 0.7651, 0.4826, 0.7192], ["O", "1a", 0.799, 0.8055, 0.8033], ["O", "1a", 0.9792, 0.595, 0.48], ["O", "1a", 0.983, 0.481, 0.0313]], "relaxed_in": "r²SCAN+U (U = 1 eV on Np)", "starting_structure": "a guess, made by putting other elements into another crystal's structure, and relaxing or resizing it with learned potentials"}, "values": {"sites": {"Tl": {"Vzz_1e21_V_per_m2": -7.62, "asymmetry": 0.21}, "Np1": {"Vzz_1e21_V_per_m2": null}, "Np2": {"Vzz_1e21_V_per_m2": null}, "Np3": {"Vzz_1e21_V_per_m2": null}, "Np4": {"Vzz_1e21_V_per_m2": null}, "Np5": {"Vzz_1e21_V_per_m2": null}, "Np6": {"Vzz_1e21_V_per_m2": null}, "O1": {"Vzz_1e21_V_per_m2": 4.16, "asymmetry": 0.91, "Vzz_axis": "along a", "isotope": "17O", "quadrupole_coupling_size_MHz": 2.58, "highest_NQR_line_MHz": 0.692}, "O2": {"Vzz_1e21_V_per_m2": 4.6, "asymmetry": 0.16, "Vzz_axis": "towards a neighbouring Np", "isotope": "17O", "quadrupole_coupling_size_MHz": 2.85, "highest_NQR_line_MHz": 0.85}, "O3": {"Vzz_1e21_V_per_m2": -5.17, "asymmetry": 0.64, "Vzz_axis": "at 88° to its shortest bond (to Np)", "isotope": "17O", "quadrupole_coupling_size_MHz": 3.2, "highest_NQR_line_MHz": 0.899}, "O4": {"Vzz_1e21_V_per_m2": 4.66, "asymmetry": 0.36, "Vzz_axis": "towards a neighbouring Np", "isotope": "17O", "quadrupole_coupling_size_MHz": 2.88, "highest_NQR_line_MHz": 0.844}, "O5": {"Vzz_1e21_V_per_m2": 4.41, "asymmetry": 0.16, "Vzz_axis": "towards a neighbouring Np", "isotope": "17O", "quadrupole_coupling_size_MHz": 2.73, "highest_NQR_line_MHz": 0.815}, "O6": {"Vzz_1e21_V_per_m2": 4.66, "asymmetry": 0.44, "Vzz_axis": "towards a neighbouring Np", "isotope": "17O", "quadrupole_coupling_size_MHz": 2.89, "highest_NQR_line_MHz": 0.837}, "O7": {"Vzz_1e21_V_per_m2": 5.2, "asymmetry": 0.24, "Vzz_axis": "towards a neighbouring Np", "isotope": "17O", "quadrupole_coupling_size_MHz": 3.22, "highest_NQR_line_MHz": 0.955}, "O8": {"Vzz_1e21_V_per_m2": 4.08, "asymmetry": 0.07, "Vzz_axis": "towards a neighbouring Np", "isotope": "17O", "quadrupole_coupling_size_MHz": 2.53, "highest_NQR_line_MHz": 0.758}, "O9": {"Vzz_1e21_V_per_m2": 4.11, "asymmetry": 0.12, "Vzz_axis": "towards a neighbouring Np", "isotope": "17O", "quadrupole_coupling_size_MHz": 2.55, "highest_NQR_line_MHz": 0.762}, "O10": {"Vzz_1e21_V_per_m2": 5.14, "asymmetry": 0.28, "Vzz_axis": "towards a neighbouring Np", "isotope": "17O", "quadrupole_coupling_size_MHz": 3.18, "highest_NQR_line_MHz": 0.939}, "O11": {"Vzz_1e21_V_per_m2": 4.7, "asymmetry": 0.29, "Vzz_axis": "towards a neighbouring Np", "isotope": "17O", "quadrupole_coupling_size_MHz": 2.91, "highest_NQR_line_MHz": 0.859}, "O12": {"Vzz_1e21_V_per_m2": 4.67, "asymmetry": 0.13, "Vzz_axis": "towards a neighbouring Np", "isotope": "17O", "quadrupole_coupling_size_MHz": 2.89, "highest_NQR_line_MHz": 0.864}, "O13": {"Vzz_1e21_V_per_m2": 4.83, "asymmetry": 0.87, "Vzz_axis": "towards a neighbouring Np", "isotope": "17O", "quadrupole_coupling_size_MHz": 2.99, "highest_NQR_line_MHz": 0.808}, "O14": {"Vzz_1e21_V_per_m2": 4.11, "asymmetry": 0.86, "Vzz_axis": "towards a neighbouring Np", "isotope": "17O", "quadrupole_coupling_size_MHz": 2.55, "highest_NQR_line_MHz": 0.689}, "O15": {"Vzz_1e21_V_per_m2": 4.88, "asymmetry": 0.77, "Vzz_axis": "along a", "isotope": "17O", "quadrupole_coupling_size_MHz": 3.02, "highest_NQR_line_MHz": 0.83}, "O16": {"Vzz_1e21_V_per_m2": 4.26, "asymmetry": 0.27, "Vzz_axis": "towards a neighbouring Np", "isotope": "17O", "quadrupole_coupling_size_MHz": 2.64, "highest_NQR_line_MHz": 0.78}, "O17": {"Vzz_1e21_V_per_m2": 5.2, "asymmetry": 0.15, "Vzz_axis": "towards a neighbouring Np", "isotope": "17O", "quadrupole_coupling_size_MHz": 3.22, "highest_NQR_line_MHz": 0.961}, "O18": {"Vzz_1e21_V_per_m2": 5.09, "asymmetry": 0.22, "Vzz_axis": "towards a neighbouring Np", "isotope": "17O", "quadrupole_coupling_size_MHz": 3.15, "highest_NQR_line_MHz": 0.936}}}, "ground_state": {"method": "r²SCAN+U", "program": "dft", "energy_above_hull_meV_per_atom": 16, "magnetic_order": "ferrimagnetic"}, "notes_on_the_results": {"notes": ["In 10²¹ V/m², Vzz comes out as +29.7 (asymmetry 0.76) at Np1, −34.0 (asymmetry 0.92) at Np2, −13.2 (asymmetry 0.73) at Np3, +50.4 (asymmetry 0.38) at Np4, −34.0 (asymmetry 0.75) at Np5 and +48.2 (asymmetry 0.38) at Np6. That isn't given as a value, since the f shell may be partly filled, and this calculation can't be relied on for which of its orbitals are filled.", "By Löwdin's projections, O17's p orbital along the axis of Vzz holds 1.42 electrons, and the two across it 1.59 each on average; O3's p orbital along the axis of Vzz holds 1.66 electrons, and the two across it 1.52 each on average; O7's p orbital along the axis of Vzz holds 1.43 electrons, and the two across it 1.61 each on average. These counts move charge from anions to cations, so they compare only between sites with like neighbours, and to about 0.03 electron. In our tests an imbalance of under 0.2 electron followed the gradient poorly.", "Where the asymmetry is near 1, Vzz's sign and axis say little.", "The remaining notes are on the crystal's structure and ground state.", "The crystal's relaxation moved far from the starting structure.", "The electrons with a U may settle in several states, and this is the lowest that a search found in this cell."]}, "run_times": {"this_property": ["r²SCAN+U single point with electric field gradients (25 atoms, 120 k-points, spin-polarised): 6.4 min on 16 vCPUs (Intel Xeon).", "r²SCAN+U single point (25 atoms, 120 k-points, spin-polarised): 7.5 min on 16 vCPUs (Intel Xeon).", "Together these used 3.7 vCPU-hours."]}}